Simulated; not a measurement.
{"formula": "Ca6In2N", "space_group": "Fm-3m", "property": "orbital make-up of the electronic states", "method": {"name": "r²SCAN, with Löwdin's projections of the states", "program": "our DFT code", "known_error": "In our tests on 61 crystals, our DFT code and VASP agreed within 0.05 eV on a centre and 1 point on a share nine times in ten, but another choice of orbitals often changes a share by 10 to 60% of itself, and typically moves a centre by 0.1 eV, or by 0.3 for an early metal's d and 0.7 for a metal's p."}, "notes": ["Our DFT code projects the states on free atoms' orbitals, made orthogonal by Löwdin's method, and our own script averages over energy, so counts and shares are approximate.", "The remaining notes are on the crystal's structure and ground state.", "r²SCAN can give a metal moments that are too large, or that the real one lacks, and can choose the wrong order."], "caution": "The crystal's structure or ground state is in some doubt; see the notes after the results.", "structure": {"cell": {"a": 10.037}, "sites": [["Ca", "24e", 0.2372, 0, 0], ["In", "8c", 0.25, 0.25, 0.25], ["N", "4a", 0, 0, 0]], "relaxed_in": "r²SCAN", "starting_structure": "a calculated one from the Alexandria database"}, "values": {"filled_shells": null, "shares_at_the_fermi_level_percent": null}, "ground_state": {"method": "r²SCAN", "program": "our DFT code", "energy_above_hull_meV_per_atom": 0, "magnetic_order": "ferromagnetic", "kind_of_order_is_decided_in_this_method": false}, "notes_on_the_results": {"notes": ["A run for this analysis departs from the ground state's: a moment differs by 0.26 μB. So one of the two isn't converged, or they are in different states. For that reason its figures, which follow, don't count as the crystal's values. Filled states per atom, of the shells that this analysis covers, with their centre, and in brackets their mean energies around the 10% and the 90% mark: In 5s, 1.7 electrons at −5.06 eV (−5.70 to −2.76); In 5p, 3.5 electrons at −0.93 eV (−2.25 to −0.13); N 2p, 4.9 electrons at −2.75 eV (−3.05 to −1.52). Energies are from the Fermi level, and states are counted down to −12 eV, or −17 for In 5s. A shell may have gaps between its marks, and a little weight in a distant band can pull either one far out.", "A run for this analysis departs from the ground state's: a moment differs by 0.26 μB. So one of the two isn't converged, or they are in different states. For that reason its figures, which follow, don't count as the crystal's values. States at the Fermi level, per eV and per atom of each element: Ca 3d 0.549, In 5s 0.006, In 5p 1.144 and N 2p 0.047. So the states there are 50% Ca 3d, 35% In 5p, 1% N 2p and 14% in other orbitals. The d shell of Ca is wide enough to take in part of its neighbours' states, so its share can be too high. All the states, of both spins, per eV and atom: 0.727 at the Fermi level. Below it they average 0.881 over 0.3 eV and 0.634 over 1.5 eV, and above it 0.802 and 0.307. Within 1.5 eV of the Fermi level, and averaged over about 0.1 eV, that density is highest (1.00) at −0.05 eV, and stays above half of that from −0.62 to +0.38 eV. It is lowest (0.010) at +0.80 eV.", "The remaining notes are on the crystal's structure and ground state.", "The magnetic order is undecided, since a rougher run with opposed spins, which are slight within the atomic spheres, ended near or below parallel spins and wasn't followed up."]}, "run_times": {"this_property": ["Our DFT code, r²SCAN single point with density of states, 6 runs (9 atoms, 12×12×12 k-mesh for the density of states, spin-polarised): from 31 s (6×6×6 k-mesh) to 1.7 min (9×9×9 k-mesh) on 16 vCPUs (AMD EPYC), summing to 5.4 min.", "Of these, the runs added for the analysis of the shells (methods run: r²SCAN) used 44 vCPU-minutes.", "Of these, the runs added for the analysis of the Fermi level (methods run: r²SCAN) used 42 vCPU-minutes.", "A calculation may also rest on runs that weren't added for it."]}}